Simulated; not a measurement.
{"formula": "GeAsTe", "space_group": "Pnna", "property": "refractive index and optical absorption", "method": {"name": "r²SCAN+rVV10 by independent particles, moved to HSE06's gap, without excitons, local fields, phonons or spin–orbit coupling", "program": "dft", "known_error": "In our tests on 54 crystals with direct gaps over 1.2 eV, it missed the refractive index measured below the gap by 3% on average, while Abbe numbers were about a quarter too high, and absorption near the edge was often only half the measured."}, "notes": ["Local fields would lower the index and the absorption most for light polarised perpendicular to its layers. In our tests on four layered semiconductors, that index less the one within the layers was 0.2 to 0.6 too high, so a large birefringence may be half the real one, and a small one many times too small or of the wrong sign. If p, d or f levels of Te form a band edge, spin–orbit coupling mixes them, which can brighten a weak or forbidden transition, though not one that parity forbids, and can shrink the spread between polarisations.", "The onsets share the error of HSE06's gap. In our tests on 150 semiconductors to which it gave 1 to 4 eV, HSE06 missed the measured gap by 0.3 eV on average, and was up to about 1 eV too narrow in ionic ones.", "The remaining notes are on the crystal's structure and ground state.", "Without spin–orbit coupling, a narrow gap in r²SCAN+rVV10 of a compound of Sb, Te, Hg or Tl can be too wide as well as too narrow."], "caution": "Some of these results are doubtful; see the notes after them.", "structure": {"cell": {"a": 5.294, "b": 10.399, "c": 12.845}, "sites": [["Ge", "4c", 0.25, 0, 0.2286], ["Ge", "4d", 0.7267, 0.25, 0.25], ["As", "8e", 0.0739, 0.5784, 0.853], ["Te", "8e", 0.0664, 0.668, 0.3974]], "relaxed_in": "r²SCAN+rVV10", "starting_structure": "a guess, made by putting other elements into another crystal's structure, and relaxing or resizing it with learned potentials"}, "values": {"refractive_index_at_long_wavelengths": 3.24, "electronic_permittivity": 10.5, "refractive_index_at_589_nm": 3.89, "refractive_index_at_589_nm_by_polarisation": {"along a": 4.1, "along b": 3.84, "along c": 3.73}, "birefringence_at_long_wavelengths": 0.155, "birefringence_at_589_nm": 0.369, "abbe_number": null, "onset_of_direct_absorption_at_1_per_μm_eV": 1.79, "onset_above_band_gap_eV": 0.18, "onset_of_direct_absorption_at_10_per_μm_eV": 2.33, "direct_absorption_at_589_nm_per_μm": 7.7, "efficiency_of_an_ideal_solar_cell_0.5_μm_thick_by_direct_absorption_percent": 25.1}, "ground_state": {"method": "r²SCAN+rVV10", "program": "dft", "energy_above_hull_meV_per_atom": 13, "magnetic_order": "none"}, "notes_on_the_results": {"notes": ["Every transition is moved up by 0.40 eV, which makes the least direct gap 1.62 eV, as in HSE06. That is also its band gap, to within 0.02 eV.", "The transition across r²SCAN+rVV10's least direct gap, at Γ, is weak: its Kane energy 2|p|²/m is 0.07 eV, as a mean over polarisations (0.00 along a, 0.22 along b and 0.00 along c). The first transition at that point whose mean Kane energy is 1 eV or more lies 0.96 eV higher.", "Some polarisation reaches 1 per μm at 1.71 eV, and at 1.84 eV all of them do, a spread of 0.13 eV. By axis, it is first reached at 1.84 eV along a, 1.81 eV along b and 1.71 eV along c.", "Up to 9 eV, the mean ε₂, smoothed by 0.1 eV, has a peak of 15 at 3.2 eV.", "Light of 589 nm lies above the direct gap, so the index there is the real part of a complex one, which we haven't tested and which can change fast with the wavelength. The mean index rises by 0.4228 from 656 to 486 nm, for an Abbe number of 6.9, which doesn't count, since the crystal absorbs at or near those wavelengths.", "Sunlight (AM1.5G) offers 25.2 mA/cm² above the band gap of 1.61 eV, of which a film 500 nm thick on a mirror, with no reflection at its front, absorbs 20.9. With only the radiative loss of a perfect absorber with that gap, a film's efficiency would be 25.1%.", "Spin–orbit coupling, which is left out, narrows the least direct gap by 0.09 eV, and may move the onsets by as much."]}, "run_times": {"this_property": ["HSE06 single point with band energies (24 atoms, 20 k-points, bands at 9 k-points): 72 s on 32 vCPUs (AMD EPYC).", "r²SCAN+rVV10 single point with independent-particle optics, 2 runs (24 atoms, 36 k-points): 29 s (1 k-point for the optics, 38 empty bands) and 14 min (124 empty bands, k·p interpolation between the k-points) on 16 vCPUs (AMD EPYC).", "Together these used 4.6 vCPU-hours."]}}